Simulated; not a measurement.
{"material": "amorphous SiO₂/largely crystalline HfO₂ with an oxide layer of 50% La and 50% W, at 10.9×10¹⁴ cations/cm²", "family": "thinner and thicker dipole layers between amorphous silica and largely crystalline hafnia", "design": {"dopant": "W", "codopant": "La", "share": 50, "cations": 12}, "added_cations_1e14_per_cm2": {"La": 5.44, "W": 5.44}, "method": "Learned potentials made this structure. NEP89 quenched the two films, and PET-MAD relaxed them, and then, with every mass set to 25 u, melted the middle of the stack at 5000 K, held it at 3200 K for 4.5 ps, cooled it to 1400 K in 9 ps and then to 100 K, and relaxed it. r²SCAN at 500 eV (PAW, Γ point, dipole correction) then relaxed it for up to 12 steps, towards 0.12 eV/Å. Atoms tagged 0 stayed where the potentials put them, and those tagged 2 moved as one body. The undoped stacks' and crystalline oxides' values were calculated beforehand in the DFT code, with the same PAW files. A threshold shift is the vacuum step of a blank, which is the same stack with a layer of HfO₂, less this stack's. The blank's layer has as many cations as this one. What HSE06 adds to the blank is taken from a blank with eight. No cell was tested for whether bonds still join the silica to the hafnia.", "check_against_measurements": "At this dose the method failed its check. With La, Al and Y, mean shifts from the blank were 0.37 V off, where predicting no shift gives 0.29, though the three came out in the measured order. From the stack with no layer, which wasn't the check's zero, they were 0.20 V off. The measured values were interpolated or scaled from other doses, and the other elements and quantities are unchecked at this one. Measured with La alone, in other stacks: −55 mV for each 10¹⁴/cm² (Suarez-Segovia et al., IEEE Electron Device Letters), and −0.35 V from a cap of unknown dose (Sato et al., VLSI Symposium 2008). No measured shift was compared for W.", "limits": "There is no silicon channel, gate metal or fixed charge, and the layer was put at the interface by hand. The potentials have no explicit long-range electrostatics. PET-MAD's energies favour large dipoles more than r²SCAN's do, so it probably exaggerates differences between layers. The slab's free faces can set its gap. The melt's height is fixed by an assumed volume for each oxide, which the added thickness mostly repeats.", "note": "This is one small glass. Its step scatters from glass to glass by 0.6 to 1.2 V, depending on the layer, so only the mean of many is a prediction. A state's shares are as the DFT code divides it among the atoms, and another division would give other shares.", "zero_of_the_shifts": "The blank only adds HfO₂ to HfO₂, which should shift nothing, yet its vacuum step lies 0.41 ± 0.05 V from that of the stack with no layer, for an unknown cause. So the zero of these shifts is unsure by about that much, and those from the blank were mostly more negative than the measured ones.", "threshold_shift_of_all_cells_V": {"mean": -0.725, "standard_error": 0.071, "cells": 125, "mean_from_the_stack_with_no_layer": -0.318}, "r2SCAN": {"vacuum_step_hafnia_less_silica_eV": -1.821, "slab_gap_eV": 2.975, "highest_filled_state_shares": {"O": 0.93, "Si": 0.02, "Hf": 0.0, "La": 0.04, "W": 0.0}, "lowest_empty_state_shares": {"O": 0.38, "Si": 0.01, "Hf": 0.03, "La": 0.01, "W": 0.56}, "threshold_shift_V": 0.272, "largest_force_left_eV_per_angstrom": 0.117, "dopants": {"La": {"effective_coordination_number": 5.36, "oxygen_bond_angstrom": 2.403, "share_of_its_oxygens_on_Si": 0.37, "share_of_its_oxygens_on_Hf": 0.2}, "W": {"effective_coordination_number": 4.24, "oxygen_bond_angstrom": 1.811, "share_of_its_oxygens_on_Si": 0.24, "share_of_its_oxygens_on_Hf": 0.16}}, "Si_O_Si_bridges": 40, "oxygens_on_one_Si": 16, "O_O_bonds": 0}, "structure_from_the_learned_potentials": {"cell_angstrom": [10.5, 10.5, 32.0], "elements": "O Si O Si O O O Si O O Si Si O O Si Si O Si O Si O O O O O O Si O O Si Si O Si O O O O O O O O O Si O Si Si Si Si O O O O O O O O Si Si O O O O Si Si O O Si O O O O Si O O Hf O Hf O O O O O O O Hf Hf O Hf O O O O O O O O O O O Hf O Hf O O O Hf Hf O Hf O Hf O O O O Hf O O O O O Hf Hf Hf O Hf O Hf O O O O O Hf Hf O Hf Hf Hf O Hf O Hf O O La La O O W O La O O O O W W La O W W O La O O O O La O O O O O O O O O O W O O O", "tags": "100110101110011100010110001110011100100000011001011110001000101100111110121121111111111222122111222222212111222122212121222111112221211222211122111111111111111111111111111111111111111", "positions_angstrom": [[4.265, 5.229, 15.121], [8.084, 5.656, 6.598], [2.458, 1.23, 7.794], [1.243, 7.023, 16.383], [4.014, 6.153, 9.929], [4.621, 7.228, 5.503], [2.134, 2.893, 9.954], [8.967, 0.831, 7.182], [5.327, 9.239, 12.963], [5.899, 7.749, 10.311], [1.188, 2.055, 11.03], [7.81, 8.662, 6.799], [7.625, 8.585, 8.432], [8.46, 7.106, 10.535], [5.36, 6.291, 10.848], [6.484, 9.055, 9.529], [8.011, 5.58, 8.226], [2.859, 3.557, 5.765], [8.404, 7.239, 6.271], [9.01, 8.186, 11.599], [5.014, 1.647, 7.24], [10.051, 7.392, 12.583], [5.092, 2.342, 14.21], [6.356, 9.006, 6.167], [0.539, 3.223, 7.962], [4.599, 8.04, 7.966], [6.229, 3.384, 10.711], [9.291, 4.693, 10.384], [7.912, 8.614, 12.699], [5.016, 5.669, 5.917], [3.93, 6.607, 8.392], [6.967, 9.974, 10.795], [1.221, 7.39, 9.204], [4.96, 3.016, 11.576], [9.648, 1.973, 6.233], [4.716, 5.544, 7.495], [1.168, 0.551, 10.456], [10.43, 6.488, 8.95], [6.643, 5.344, 5.833], [5.637, 10.237, 8.756], [2.336, 6.854, 8.15], [2.965, 3.714, 7.376], [6.07, 1.26, 8.387], [7.616, 2.96, 11.401], [6.775, 9.716, 12.387], [10.417, 3.417, 6.444], [4.815, 8.59, 6.437], [3.697, 4.054, 16.063], [9.85, 0.458, 8.476], [5.031, 3.133, 16.501], [3.245, 4.412, 17.577], [1.792, 2.181, 12.538], [10.147, 2.462, 11.107], [3.967, 4.629, 5.17], [7.546, 1.38, 7.74], [0.984, 8.976, 9.042], [1.991, 4.742, 18.52], [3.644, 0.997, 6.652], [3.87, 9.921, 6.222], [9.304, 4.615, 6.213], [6.306, 5.02, 10.448], [1.226, 3.705, 5.461], [8.982, 5.96, 9.491], [9.085, 3.602, 11.565], [8.76, 9.914, 6.394], [3.258, 1.998, 5.405], [0.091, 10.153, 9.674], [6.491, 8.182, 15.595], [6.029, 2.487, 9.394], [9.338, 4.16, 13.028], [2.097, 0.035, 15.567], [2.073, 2.758, 8.328], [5.343, 8.851, 18.158], [3.283, 9.12, 25.008], [8.496, 3.782, 21.474], [8.431, 7.738, 23.068], [1.53, 8.006, 25.294], [1.304, 8.929, 19.291], [1.377, 0.011, 22.495], [10.249, 2.459, 21.148], [1.609, 5.188, 12.73], [3.388, 7.685, 21.187], [5.02, 2.45, 23.123], [2.716, 7.684, 16.395], [3.262, 1.203, 22.615], [3.24, 6.408, 22.756], [5.025, 10.461, 22.994], [10.281, 0.093, 26.397], [8.53, 4.19, 26.823], [5.028, 4.19, 26.83], [1.647, 7.77, 23.172], [8.532, 1.384, 26.772], [1.533, 9.444, 26.82], [5.044, 7.729, 23.187], [8.565, 5.242, 22.974], [4.815, 5.19, 22.653], [10.28, 9.12, 25.007], [8.529, 9.442, 26.823], [5.03, 6.633, 26.773], [3.282, 5.34, 26.399], [10.278, 1.343, 24.812], [3.283, 0.089, 26.399], [1.528, 6.634, 26.766], [8.539, 2.463, 23.18], [1.526, 1.386, 26.769], [10.273, 1.233, 22.748], [10.258, 6.415, 22.666], [8.446, 3.737, 19.455], [6.781, 0.091, 26.399], [3.283, 3.87, 25.008], [8.529, 2.754, 25.297], [6.708, 10.136, 21.1], [6.777, 3.871, 25.009], [3.282, 1.343, 24.817], [5.031, 9.441, 26.826], [1.384, 3.79, 21.152], [6.775, 6.594, 24.817], [3.412, 10.239, 21.068], [6.778, 9.122, 25.007], [6.964, 1.58, 17.988], [10.28, 6.592, 24.812], [8.529, 8.006, 25.296], [6.779, 5.339, 26.401], [1.745, 8.895, 21.345], [6.83, 2.378, 21.282], [8.398, 8.863, 21.222], [10.139, 5.13, 21.009], [5.055, 9.029, 21.574], [1.533, 4.192, 26.822], [3.282, 6.593, 24.815], [5.034, 1.384, 26.775], [6.677, 7.66, 21.154], [8.532, 6.631, 26.767], [5.202, 3.614, 21.425], [6.777, 6.339, 22.686], [10.282, 3.868, 25.007], [5.03, 8.003, 25.298], [1.532, 2.754, 25.295], [10.282, 5.34, 26.396], [8.709, 10.438, 22.609], [6.851, 0.987, 22.693], [6.828, 0.589, 13.256], [5.03, 2.753, 25.299], [6.779, 1.345, 24.815], [0.156, 0.147, 17.561], [3.675, 3.92, 12.996], [9.409, 2.115, 18.229], [0.845, 6.476, 14.909], [4.899, 10.423, 15.665], [1.307, 6.915, 12.645], [10.369, 8.052, 21.471], [4.597, 7.427, 14.408], [8.989, 7.884, 19.388], [1.579, 7.194, 10.839], [5.283, 3.549, 19.353], [1.523, 2.489, 23.126], [10.101, 9.227, 18.511], [1.475, 0.74, 14.028], [3.04, 9.743, 17.474], [2.433, 5.214, 20.001], [5.383, 2.324, 18.082], [5.05, 0.606, 14.038], [0.984, 3.532, 18.962], [9.208, 5.599, 18.499], [0.658, 9.972, 13.232], [3.251, 2.746, 21.224], [2.538, 3.327, 15.217], [6.799, 4.924, 21.23], [0.097, 4.06, 14.857], [4.929, 6.186, 12.396], [7.17, 6.645, 17.747], [1.131, 5.779, 17.54], [1.595, 5.229, 22.632], [9.467, 10.287, 19.897], [4.123, 1.143, 18.417], [8.249, 9.43, 17.498], [9.644, 9.421, 10.781], [2.571, 7.908, 13.319], [0.156, 1.719, 14.717], [6.828, 8.318, 17.316], [3.391, 0.455, 13.349], [9.425, 3.922, 16.842], [0.074, 7.945, 17.086]]}, "structure_after_r2SCAN": {"cell_angstrom": [10.5, 10.5, 32.0], "elements": "O Si O Si O O O Si O O Si Si O O Si Si O Si O Si O O O O O O Si O O Si Si O Si O O O O O O O O O Si O Si Si Si Si O O O O O O O O Si Si O O O O Si Si O O Si O O O O Si O O Hf O Hf O O O O O O O Hf Hf O Hf O O O O O O O O O O O Hf O Hf O O O Hf Hf O Hf O Hf O O O O Hf O O O O O Hf Hf Hf O Hf O Hf O O O O O Hf Hf O Hf Hf Hf O Hf O Hf O O La La O O W O La O O O O W W La O W W O La O O O O La O O O O O O O O O O W O O O", "tags": "100110101110011100010110001110011100100000011001011110001000101100111110121121111111111222122111222222212111222122212121222111112221211222211122111111111111111111111111111111111111111", "positions_angstrom": [[4.538, 5.445, 15.059], [8.084, 5.656, 6.598], [2.458, 1.23, 7.794], [1.689, 7.336, 16.316], [4.055, 6.181, 9.931], [4.621, 7.228, 5.503], [2.138, 2.919, 9.944], [8.967, 0.831, 7.182], [5.459, 9.596, 12.99], [5.962, 7.784, 10.32], [1.224, 2.088, 11.044], [7.81, 8.662, 6.799], [7.625, 8.585, 8.432], [8.55, 7.052, 10.609], [5.421, 6.32, 10.813], [6.52, 9.092, 9.534], [8.011, 5.58, 8.226], [2.859, 3.557, 5.765], [8.404, 7.239, 6.271], [9.099, 8.178, 11.627], [5.014, 1.647, 7.24], [10.204, 7.552, 12.669], [5.777, 2.761, 14.109], [6.356, 9.006, 6.167], [0.539, 3.223, 7.962], [4.599, 8.04, 7.966], [6.282, 3.386, 10.692], [9.31, 4.615, 10.289], [7.937, 8.611, 12.665], [5.016, 5.669, 5.917], [3.93, 6.607, 8.392], [7.048, 10.043, 10.757], [1.22, 7.395, 9.197], [5.008, 2.956, 11.526], [9.648, 1.973, 6.233], [4.716, 5.544, 7.495], [1.198, 0.579, 10.462], [10.43, 6.488, 8.95], [6.643, 5.344, 5.833], [5.637, 10.237, 8.756], [2.336, 6.854, 8.15], [2.965, 3.714, 7.376], [6.07, 1.26, 8.387], [7.645, 3.008, 11.457], [6.938, 9.849, 12.364], [10.417, 3.417, 6.444], [4.815, 8.59, 6.437], [4.09, 4.257, 16.032], [9.85, 0.458, 8.476], [5.479, 3.405, 16.435], [3.694, 4.646, 17.549], [1.872, 2.349, 12.519], [10.169, 2.44, 11.165], [3.967, 4.629, 5.17], [7.546, 1.38, 7.74], [0.984, 8.976, 9.042], [2.487, 5.105, 18.489], [3.644, 0.997, 6.652], [3.87, 9.921, 6.222], [9.304, 4.615, 6.213], [6.332, 5.024, 10.428], [1.226, 3.705, 5.461], [9.0, 5.94, 9.488], [9.132, 3.623, 11.553], [8.76, 9.914, 6.394], [3.258, 1.998, 5.405], [0.118, 10.173, 9.678], [6.708, 8.498, 15.515], [6.1, 2.507, 9.369], [9.455, 4.298, 12.96], [2.569, 0.224, 15.548], [2.073, 2.758, 8.328], [5.791, 9.171, 18.156], [3.751, 9.55, 24.895], [8.966, 4.219, 21.378], [8.886, 8.18, 22.958], [1.998, 8.436, 25.18], [1.73, 9.356, 19.179], [1.836, 0.453, 22.369], [10.707, 2.873, 21.05], [1.842, 5.358, 12.769], [3.839, 8.118, 21.057], [5.498, 2.884, 23.015], [3.158, 8.0, 16.264], [3.728, 1.618, 22.498], [3.705, 6.852, 22.634], [5.484, 10.895, 22.871], [10.749, 0.523, 26.283], [8.998, 4.621, 26.709], [5.497, 4.62, 26.717], [2.121, 8.218, 23.058], [9.0, 1.815, 26.658], [2.001, 9.875, 26.707], [5.499, 8.17, 23.07], [9.029, 5.692, 22.873], [5.269, 5.629, 22.524], [10.748, 9.551, 24.894], [8.997, 9.873, 26.709], [5.498, 7.063, 26.66], [3.75, 5.77, 26.285], [10.746, 1.773, 24.699], [3.751, 0.52, 26.286], [1.996, 7.064, 26.652], [9.007, 2.898, 23.08], [1.995, 1.816, 26.656], [10.73, 1.655, 22.642], [10.725, 6.854, 22.558], [8.923, 4.16, 19.371], [7.249, 0.521, 26.286], [3.751, 4.301, 24.894], [8.997, 3.185, 25.183], [7.168, 10.572, 20.995], [7.245, 4.302, 24.896], [3.75, 1.774, 24.703], [5.499, 9.872, 26.713], [1.855, 4.199, 21.104], [7.243, 7.024, 24.704], [3.866, 10.666, 20.96], [7.246, 9.552, 24.893], [7.501, 1.955, 17.928], [10.748, 7.023, 24.699], [8.997, 8.436, 25.183], [7.247, 5.77, 26.287], [2.2, 9.329, 21.219], [7.297, 2.807, 21.181], [8.85, 9.289, 21.097], [10.624, 5.552, 20.931], [5.515, 9.465, 21.443], [2.001, 4.622, 26.709], [3.75, 7.024, 24.702], [5.502, 1.814, 26.662], [7.133, 8.086, 21.042], [9.0, 7.062, 26.653], [5.668, 4.044, 21.306], [7.231, 6.777, 22.571], [10.75, 4.299, 24.894], [5.499, 8.434, 25.184], [2.0, 3.185, 25.182], [10.75, 5.77, 26.282], [9.177, 10.878, 22.476], [7.314, 1.419, 22.58], [7.238, 0.706, 13.21], [5.498, 3.184, 25.186], [7.247, 1.776, 24.702], [0.562, 0.517, 17.419], [3.879, 3.978, 13.004], [9.924, 2.513, 18.187], [1.197, 6.738, 14.884], [5.404, 10.986, 15.707], [1.487, 7.083, 12.657], [10.827, 8.495, 21.379], [4.839, 7.616, 14.296], [9.428, 8.28, 19.303], [1.613, 7.226, 10.819], [5.786, 3.915, 19.245], [1.982, 2.933, 23.017], [10.512, 9.606, 18.362], [1.827, 1.015, 14.105], [3.558, 10.066, 17.446], [2.97, 5.584, 19.957], [5.893, 2.639, 18.022], [5.515, 1.042, 14.032], [1.457, 3.924, 18.944], [9.682, 6.004, 18.386], [1.02, 10.239, 13.312], [3.726, 3.143, 21.13], [2.949, 3.435, 15.248], [7.268, 5.35, 21.136], [0.335, 4.27, 14.707], [5.032, 6.249, 12.369], [7.615, 6.99, 17.62], [1.65, 6.158, 17.527], [2.061, 5.671, 22.558], [9.879, 10.7, 19.738], [4.681, 1.434, 18.44], [8.68, 9.715, 17.312], [9.686, 9.432, 10.8], [2.801, 8.115, 13.143], [0.523, 1.943, 14.902], [7.215, 8.648, 17.196], [3.785, 1.114, 13.47], [9.911, 4.324, 16.771], [0.52, 8.272, 17.009]]}, "run_times": ["melt and quench of 2 cells with the learned potential PET-MAD, 64 runs (183 atoms): 2,870 to 6,989 s each on 4 vCPUs (AMD EPYC, Intel Xeon).", "r²SCAN relaxation, 127 runs (183 atoms): 169 to 1,057 s each on 16 vCPUs (AMD EPYC, Intel Xeon).", "HSE06 single point, 3 runs (183 atoms): 567 to 1,254 s each on 16 vCPUs (AMD EPYC, Intel Xeon)."]}